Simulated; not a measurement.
{"formula": "Na2Mn(CO3)2", "space_group": "R-3", "property": "magnetocrystalline anisotropy and orbital moments", "method": {"name": "r²SCAN with spin–orbit coupling, in the projected form, by second variation", "program": "dft", "known_error": "On insulators with first-row d³ or high-spin d⁵ ions in our tests, it missed the measured anisotropy by up to 0.35 meV per magnetic atom. On eight of those in the DFT code, second variation missed by up to 0.13 meV, which was half of that crystal's measured value, and gave the wrong sign for one with a tiny anisotropy. r²SCAN has no unique form for spins that can tilt. On 60 random magnets with small cells, in the DFT code but with older PAW data and coarser k-meshes, the spin–orbit part in its multicollinear form, which we trust less, differed from the projected form's by a median of 21%, and had the other sign for 6. In the projected form, second variation came within 10% of self-consistent runs for 56 of the 58 of those that had both."}, "notes": ["These values belong to the calculated collinear order, which may well not be the real one, and another order would have others.", "Spin–orbit coupling is added to the collinear state by second variation. In r²SCAN the spin moments within atomic spheres are Mn ±4.26 μB. This calculation leaves out the U, so its moments and gap differ from the ground state's. Without spin–orbit coupling, and on a rough k-mesh, the gap is about 3.3 eV.", "The anisotropy is for 0 K, and includes the dipolar energy.", "The remaining notes are on the crystal's structure and ground state.", "In our tests on oxides of divalent Mn or Ni, the gap in r²SCAN with a U was mostly too narrow, by up to 1.8 eV.", "r²SCAN+U can choose the wrong magnetic order, or give one to a crystal that really has none."], "caution": "Some of these results are doubtful; see the notes after them.", "structure": {"cell": {"a": 4.985, "c": 16.76}, "sites": [["Na", "6c", 0, 0, 0.1939], ["Mn", "3a", 0, 0, 0], ["C", "6c", 0, 0, 0.4128], ["O", "18f", 0.0503, 0.4434, 0.2527]], "relaxed_in": "r²SCAN+U (U = 1.7 eV on Mn)", "starting_structure": "a calculated one, made by putting other elements into a structure from the Materials Project or the Crystallography Open Database and relaxing it with the learned potential PET-OMat"}, "values": {"anisotropy_constant_MJ_per_m3": 0.0023, "anisotropy_energy_meV_per_magnetic_atom": 0.0017, "easy_axis": "[0.79 0.41 1]", "hard_axis": "[1 0.49 −0.05]", "direction_is_clear_of_the_known_error": false}, "ground_state": {"method": "r²SCAN+U", "program": "dft", "energy_above_hull_meV_per_atom": 0, "magnetic_order": "antiferromagnetic"}, "notes_on_the_results": {"notes": ["In the calculated order, spins are opposed in 2/3 of the Mn–Mn pairs at 4.99 Å and in 2/3 at 6.28 Å. The real crystal's pattern can be another.", "The easiest direction comes out as [0.79 0.41 1]. Spins along [0.01 1 0] cost 0.0017 meV per magnetic atom more, and along [1 0.49 −0.05], the hardest, 0.0516. The barrier between the first two is K = 0.0023 MJ/m³. K is less than semilocal functionals usually miss by in an insulator, so which direction is easier isn't settled. The order has less symmetry than the crystal, and this is for the domain whose spins are reversed by the shortest step along [110] and kept by that along b.", "In meV per magnetic atom, the energy along [0.01 1 0] less that along [0.79 0.41 1] is made of +0.0117 from spin–orbit coupling in second variation and −0.0100 from the dipolar fields between the atoms (without a sample's shape). Half the change in each element's spin–orbit energy is Na +0.0000, Mn +0.0091, C +0.0005, O +0.0022. That splits what two elements cause together equally between them, and would add up to the first part if second order were exact.", "Orbital moments projected on orthogonalised (Löwdin) atomic orbitals are all under 0.002 μB.", "The dipolar part is summed over the spin density of the run without spin–orbit coupling. It leaves out each atom's field on itself, taking an atom to be all the points that lie nearest to it. With touching spheres as the atoms, it would be −0.0146 meV per magnetic atom, in place of −0.0100.", "In its projected form, r²SCAN sees the spin density only along the direction that is being tested, so a tilt of the spins away from that direction has no exchange field.", "The finest k-mesh has 384 points, with a smearing of 0.05 eV. The directions are compared by their free energies at that smearing. The PAW data and the cutoff, of 594 eV, are the defaults of the DFT code."]}, "run_times": {"this_property": ["r²SCAN single point (22 atoms, 48 k-points, spin-polarised): 29 s on 4 vCPUs (Intel Xeon).", "NumPy and SciPy, dipolar sum over the spin density: 13 s on 4 vCPUs (Intel Xeon).", "r²SCAN single point with force-theorem magnetic anisotropy, continued from the converged state, 2 runs (22 atoms, 48 k-points, spin-polarised): 85 s and 4.2 min (384-point k-mesh for the non-self-consistent bands) on 4 vCPUs (Intel Xeon).", "Together these used 25 vCPU-minutes."]}}